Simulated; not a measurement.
{"formula": "Ca2LaYSe4", "space_group": "P2/m", "property": "optical response and colour of a metal", "method": {"name": "r²SCAN+rVV10", "program": "dft", "known_error": "In our tests on 21 metals, its reflectance near 633 nm missed the measured one by 4 percentage points in the median, but by 19 to 28 in copper, TiN and AuAl₂, and in an earlier test by 38 in VN."}, "notes": ["The spectrum is that of independent particles, without local fields or spin–orbit coupling. The free electrons' damping isn't calculated, but taken as 0.1 eV. The transitions between bands are smeared by 0.1 eV, and their lifetimes, which would smooth peaks and dips, are left out.", "A reflectance is a flat surface's at normal incidence, and the colour is that of its mirror reflection in daylight. They and ε are means over polarisations. The film is free-standing and has that mean ε, and the sunlight is AM1.5G. The sphere is far smaller than the wavelength, and a value for a range is a mean over photon energy. The dip is the lowest clear local minimum from 390 to 750 nm, and its place is only rough.", "r²SCAN+rVV10 misplaces the f levels of La, so the transitions from or to them are unreliable.", "The lowest plasmon is taken as the first energy at which ε₁ rises through zero with an ε₂ under 2, or under 5 if that zero is sharp. The strongest peak of energy loss can lie far higher."], "structure": {"cell": {"a": 7.2, "b": 4.146, "c": 7.287, "beta": 109.16}, "sites": [["Ca", "1a", 0, 0, 0], ["Ca", "1e", 0.5, 0.5, 0], ["La", "1f", 0, 0.5, 0.5], ["Y", "1g", 0.5, 0, 0.5], ["Se", "2m", 0.262, 0, 0.7579], ["Se", "2n", 0.2584, 0.5, 0.2491]], "relaxed_in": "r²SCAN+rVV10", "starting_structure": "a calculated one from the Alexandria database"}, "values": {"unscreened_plasma_energy_of_free_electrons_eV": 4.04, "least_unscreened_plasma_energy_over_polarisations_eV": 3.37, "polarisation_of_plasmon_and_onset": "in the direction in which the crystal conducts best", "lowest_plasmon_eV": 1.93, "interband_onset_eV": null, "width_of_clear_window_above_plasmon_eV": 0.0, "reflectance_percent": {"450 nm": 10, "550 nm": 9, "633 nm": 13, "650 nm": 14}, "permittivity_at_633_nm": {"ε1": 1.2, "ε2": 1.8}, "dip_in_reflectance": {"wavelength_nm": 500, "reflectance_percent": 9}, "interband_ε2": {"0.5 eV": 1.4, "0.75 eV": 2.8, "1 eV": 6.2, "1.25 eV": 2.2, "1.5 eV": 1.4, "2 eV": 1.6, "3 eV": 0.86, "5 eV": 6.1}, "colour_CIELAB": {"L*": 38, "a*": 8, "b*": -1, "C*": 8}, "sunlight_absorbed_by_an_opaque_piece_percent": 59, "daylight_through_a_10_nm_film_percent": 83, "width_of_hyperbolic_range_eV": 0.0, "absorption_of_a_small_sphere_in_water_um2_per_um3": {"400 to 700 nm": 11, "700 to 1350 nm": 30}, "mean_interband_ε2_from_800_to_2500_nm": 3.1}, "ground_state": {"method": "r²SCAN+rVV10", "program": "dft", "energy_above_hull_meV_per_atom": 46, "magnetic_order": "none"}, "notes_on_the_results": {"notes": ["The free electrons' plasma energy is 4.04 eV (4.4 at 3° from a, 4.3 along b and 3.4 nearly perpendicular to the ab plane). The plasmon is given for light polarised in the direction in which the crystal conducts best. With the transitions between bands, the lowest plasmon lies at 1.93 eV, where that polarisation's ε₁ rises through zero and ε₂, with the free electrons' part, is 1.6.", "Up to 8 eV, the mean ε₂ of the transitions between bands has local peaks of 7.4 at 0.9 eV and 8.6 at 6.9 eV. For light polarised in the direction in which the crystal conducts best, the ε₂ of the transitions between bands is already over 1 at 0.3 eV, the lowest energy that is looked at, so no onset is given. But it falls under 1 higher up. Counting only energies below 5 eV, it stays there longest from 2.26 eV, and that stretch ends at 3.43 eV. It is over 1 at the plasmon, so no clear window, in which it would stay under 1, opens there.", "At 633 nm, depending on the polarisation, the reflectance runs from 9 to 16%, a contrast of 6 points by the unrounded values.", "Between 0.5 and 5 eV, a small sphere of it in water absorbs with its most prominent peak at 1.45 eV, where its cross-section for each volume is 88 μm² per μm³ and ε is −3.5 + 1.2i for the polarisation that absorbs most. The sphere's plasmon needs ε₁ near −3.5 and a small ε₂.", "From 7.02 eV to 7.30 eV, ε₁ is negative for one polarisation and positive for another, and that is the widest of several such stretches. But to count as hyperbolic it has to be larger in size than ε₂ in both, and no such range is 0.05 eV wide. Within that stretch it comes nearest at 7.09 eV, where ε is −0.69 + 8.8i at 22° from a and 0.58 + 8.0i at 41° from c."]}, "run_times": {"this_property": ["r²SCAN+rVV10 single point with independent-particle optics (8 atoms, 288 k-points, 72-point k-mesh for the optics, 138 bands, k·p interpolation between the k-points): 35 s on 16 vCPUs (AMD EPYC)."]}}